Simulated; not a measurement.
{"formula": "V8CrAl2", "space_group": "C2/m", "property": "orbital make-up of the electronic states", "method": {"name": "r²SCAN, with Löwdin's projections of the states", "program": "our DFT code", "known_error": "In our tests on 61 crystals, our DFT code and VASP agreed within 0.05 eV on a centre and 1 point on a share nine times in ten, but another choice of orbitals often changes a share by 10 to 60% of itself, and typically moves a centre by 0.1 eV, or by 0.3 for an early metal's d and 0.7 for a metal's p."}, "notes": ["Our DFT code projects the states on free atoms' orbitals, made orthogonal by Löwdin's method, and our own script averages over energy, so counts and shares are approximate.", "A shell's centre is the mean energy of the middle 80% of its filled states, over all its element's atoms, and its marks are the means around their 10% and 90% points. Its count includes its share of the bonds, so a formally empty shell has one too.", "Energies are from the Fermi level, and states are counted down to −17 eV. A shell may have gaps between its marks, so its centre is a mean and needn't be a level. Weight in a distant band can pull a mark far out, and the centre too.", "Densities of states are of both spins, and are converged to about 5%, except beside narrow peaks and in dips. Those at the Fermi level are averaged over about 0.1 eV, so beside a steep edge they take in its tail.", "The rest of the states lies in shells that aren't named, such as most elements' outer s, or in no orbital, as between the atoms. Most metals' empty p shells aren't projected on, so their neighbours' counts and shares take in part of that weight.", "The remaining notes are on the crystal's structure and ground state.", "r²SCAN puts the magnetic metals Cr, Fe and Co too low in energy beside many of their compounds, so one that has been made can seem unstable, most of all where that element is among its competing phases.", "r²SCAN can give a metal moments that are too large, or that the real one lacks, and can choose the wrong order."], "structure": {"cell": {"a": 12.859, "b": 4.823, "c": 4.911, "beta": 99}, "sites": [["V", "4i", 0.0956, 0, 0.5434], ["V", "4i", 0.4989, 0, 0.7339], ["V", "8j", 0.1599, 0.2506, 0.0613], ["Cr", "2a", 0, 0, 0], ["Al", "4i", 0.3062, 0, 0.4307]], "relaxed_in": "r²SCAN", "starting_structure": "a calculated one from the Alexandria database"}, "values": {"filled_shells": {"V 3d": {"electrons_per_atom": 4.0, "centre_eV": -1.69, "lower_mark_eV": -3.4, "upper_mark_eV": -0.5}, "Cr 3d": {"electrons_per_atom": 5.3, "centre_eV": -1.9, "lower_mark_eV": -3.2, "upper_mark_eV": -0.6}, "Al 3p": {"electrons_per_atom": 2.5, "centre_eV": -3.02, "lower_mark_eV": -5.7, "upper_mark_eV": -1.1}}, "states_at_the_fermi_level_per_eV_per_atom": 0.62, "mean_states_per_eV_per_atom_in_ranges_from_the_fermi_level": {"−1.5 to 0 eV": 1.16, "−0.3 to 0 eV": 0.62, "0 to 0.3 eV": 0.89, "0 to 1.5 eV": 1.05}, "shares_at_the_fermi_level_percent": {"V 3d": 82, "Cr 3d": 6, "Al 3p": 4, "the rest": 8}, "states_at_the_fermi_level_per_eV_per_atom_of_its_element": {"V 3d": 0.7, "Cr 3d": 0.44, "Al 3p": 0.13}}, "ground_state": {"method": "r²SCAN", "program": "our DFT code", "energy_above_hull_meV_per_atom": 149, "magnetic_order": "antiferromagnetic"}, "notes_on_the_results": {"notes": ["Within 1.5 eV of the Fermi level the density of states, per eV and atom and averaged over about 0.1 eV, is highest (1.65) at −1.30 eV. It stays above half of that from −2.58 to −0.33 eV, which reaches beyond those 1.5 eV. Within 1.5 eV of the Fermi level it is lowest (0.54) at −0.10 eV."]}, "run_times": {"this_property": ["Our DFT code, r²SCAN single point with density of states, with its SCF unconverged (22 atoms, 192 k-points, 1,176-point k-mesh for the density of states, spin-polarised): 6.9 min on 16 vCPUs (AMD EPYC).", "Our DFT code, r²SCAN single point with density of states (22 atoms, 192 k-points, 1,176-point k-mesh for the density of states, spin-polarised): 6.3 min on 32 vCPUs (AMD EPYC).", "Together these used 5.2 vCPU-hours."]}}